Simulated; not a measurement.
{"material": "Cmcm YGe(001) on P6/mmm SrPd₅(10-10)", "family": "joints between two conductors", "design": {"substrate": "SrPd5", "film": "YGe", "fit": 1}, "method": "One abrupt interface between two stoichiometric slabs in vacuum, at 0 K, with the film strained to the substrate. Indices are on the axes of each space group's standard setting. Each crystal was relaxed beforehand in r²SCAN+rVV10 in VASP. The learned potential PET-MAD ranked its faces and endings, and with D3 chose the arrangement, and but for magnetic metals and some other magnets set the film's thinning and inner displacements and each slab's far face, which DFT holds as they are. r²SCAN+rVV10 in our DFT code (PAW, 480 eV, dipole correction) relaxed up to 6 Å on each side of the interface, and the same atoms of each slab alone, for up to three pairs of endings. The values are those of the pair with the highest work of separation less the cost of its two cuts, which is the potential's less what the bare slabs gain in DFT.", "check_against_measurements": {"summary": "The works were compared with published values for 30 pairs. The 6 pairs of solid elements, whose values rest on estimated surface energies, were 0.27 J/m² off (root mean square), but the 24 of a metal on a carbide, nitride or boride, mostly measured as liquid drops and then raised by 28% (the median by which the solid metals' calculated surface energies exceed their liquids' measured surface tensions), were 1.3 J/m² too high on average, and their differences hardly beat predicting none (1.15 against 1.26 J/m²). The work functions of 41 faces, nearly all of elements, were 0.31 eV off, and 0.11 eV too low on average. Works between other compounds, and the distance, are unchecked. About a fifth of the library was added after this comparison: most of its magnets, ordered alloys and semimetals, every crystal of over 24 atoms, and those with Pr, Nd or a noble gas.", "properties": {"work of separation": {"bar": "missed, with an error in a change of 1.18 J/m², against a bar of 0.45 and 1.44 for predicting no change", "least_change_taken_as_resolved": "1.45 J/m²"}, "contact potential": {"bar": "missed, with an error in a change of 0.41 eV, against a bar of 0.30 and 0.82 for predicting no change", "least_change_taken_as_resolved": "0.45 eV"}}}, "warnings": ["Nothing tests how far the two crystals would react in time, or whether this interface could be grown. Other faces, endings or oxygen contents can give very different values."], "substrate": {"formula": "SrPd5", "space_group": "P6/mmm", "lattice_lengths_A": [5.387, 5.387, 4.39], "face": "(10-10)", "cells_in_the_ending": 1, "outer_planes_before_relaxing": "Pd, Pd₂ at 0.8 Å, Pd at 1.6 Å", "on_the_relaxed_bare_face": "each element's outermost atom lies at a depth of 0.0 Å for Pd and 2.9 Å for Sr", "bare_work_function_eV": 5.32}, "film": {"formula": "YGe", "space_group": "Cmcm", "lattice_lengths_A": [4.276, 10.685, 3.942], "face": "(001)", "cells_in_the_ending": 1, "outer_planes_before_relaxing": "YGe, YGe at 2.0 Å", "on_the_relaxed_bare_face": "each element's outermost atom lies at a depth of 0.0 Å for Ge and 0.1 Å for Y", "note": "The lattice lengths are the unstrained crystal's, and the bare levels the strained film's.", "bare_work_function_eV": 3.36}, "fit": "2 cells of YGe(001) on 2 of SrPd₅(10-10), with [100] along [0001], in 47.3 Å² and 60 atoms; the film is strained by +2.7% and +0.8% in the plane and −1.1% along its normal", "values": {"work_of_separation_J_per_m2": 3.64, "shortest_distance_across_A": 2.36, "contact_potential_eV": -1.96}, "standard_errors": {}, "definitions": {"work_of_separation_J_per_m2": "The energy to part the interface into two relaxed slabs, with the film still strained.", "shortest_distance_across_A": "The shortest distance between an atom of the substrate and one of the film.", "contact_potential_eV": "The film's work function less the substrate's, on the bare faces that join."}, "search": ["the learned potential PET-MAD, with D3's dispersion, relaxed 32 placings of 2 pairs of endings, and has a work of separation of 3.90 J/m² for this one", "SrPd₅ ends, before relaxing and in one cell of its face, in Pd, Pd₂ at 0.8 Å, Pd at 1.6 Å", "YGe ends, before relaxing and in one cell of its face, in YGe, YGe at 2.0 Å"], "other_endings": [], "bonding": "shortest distance across 2.36 Å (Ge–Pd, the film's atom first); contacts within 1.17 times their covalent radii and 0.7 Å of both atoms' shortest: Ge–Pd 16.9 per nm² at 2.36–2.71 Å, Y–Pd 21.1 per nm² at 2.82–2.95 Å", "structure": {"cell_A": [[4.39, 0.0, 0.0], [0.0, 10.775, 0.0], [0.0, 0.0, 38.4]], "symbols": "Sr Pd Pd Pd Pd Pd Sr Pd Pd Pd Pd Pd Sr Pd Pd Pd Pd Pd Sr Pd Pd Pd Pd Pd Sr Pd Pd Pd Pd Pd Sr Pd Pd Pd Pd Pd Y Ge Y Ge Y Ge Y Ge Y Ge Y Ge Y Ge Y Ge Y Ge Y Ge Y Ge Y Ge", "substrate_atoms": 36, "positions_from_the_learned_potential_A": [[0.0, 2.69, 7.44], [2.19, 5.39, 7.3], [0.0, 10.77, 8.85], [2.2, 1.35, 9.63], [2.2, 4.04, 9.62], [0.0, 2.69, 10.44], [0.0, 5.39, 11.96], [2.19, 2.69, 11.96], [0.0, 2.69, 13.5], [2.2, 4.04, 14.28], [2.2, 1.35, 14.28], [0.0, 5.39, 15.05], [0.03, 2.71, 16.6], [2.2, 5.37, 16.6], [4.37, 0.02, 18.11], [2.28, 1.38, 18.91], [2.34, 4.09, 19.0], [0.25, 2.61, 19.99], [0.0, 8.08, 7.44], [2.19, 10.77, 7.3], [0.0, 5.39, 8.85], [2.2, 6.73, 9.63], [2.2, 9.42, 9.62], [0.0, 8.08, 10.44], [0.0, 0.0, 11.96], [2.19, 8.08, 11.96], [0.0, 8.08, 13.5], [2.2, 9.43, 14.28], [2.2, 6.73, 14.28], [4.39, 0.01, 15.04], [4.33, 8.09, 16.6], [2.19, 10.76, 16.6], [0.02, 5.41, 18.11], [2.11, 6.77, 18.91], [2.05, 9.48, 18.99], [4.14, 8.0, 19.99], [1.09, 2.55, 31.02], [1.08, 10.02, 31.1], [3.28, 0.05, 29.12], [3.28, 3.05, 29.08], [1.09, 2.48, 27.11], [1.09, 10.27, 27.1], [3.33, 0.06, 25.15], [3.19, 3.08, 25.15], [0.89, 2.43, 23.25], [1.28, 10.2, 23.17], [3.76, 10.73, 20.92], [2.59, 2.85, 21.14], [3.28, 7.93, 31.02], [3.28, 4.63, 31.1], [1.09, 5.44, 29.12], [1.09, 8.44, 29.08], [3.28, 7.86, 27.11], [3.28, 4.88, 27.1], [1.04, 5.45, 25.16], [1.18, 8.47, 25.15], [3.48, 7.81, 23.26], [3.09, 4.81, 23.17], [0.61, 5.35, 20.91], [1.8, 8.23, 21.13]], "relaxed_positions_A": [[0.0, 2.69, 7.44], [2.19, 5.39, 7.3], [0.0, 10.77, 8.85], [2.2, 1.35, 9.63], [2.2, 4.04, 9.62], [0.0, 2.69, 10.44], [0.0, 5.39, 11.96], [2.19, 2.69, 11.96], [0.0, 2.69, 13.5], [2.2, 4.04, 14.28], [2.2, 1.35, 14.28], [0.0, 5.4, 15.04], [0.05, 2.73, 16.62], [2.2, 5.38, 16.61], [4.39, 0.06, 18.11], [2.31, 1.4, 18.92], [2.36, 4.11, 19.04], [0.29, 2.6, 20.02], [0.0, 8.08, 7.44], [2.19, 10.77, 7.3], [0.0, 5.39, 8.85], [2.2, 6.73, 9.63], [2.2, 9.42, 9.62], [0.0, 8.08, 10.44], [0.0, 0.0, 11.96], [2.19, 8.08, 11.96], [0.0, 8.08, 13.5], [2.2, 9.43, 14.28], [2.2, 6.73, 14.28], [4.39, 0.02, 15.04], [4.34, 8.11, 16.62], [2.19, 10.77, 16.61], [0.0, 5.45, 18.11], [2.08, 6.79, 18.92], [2.03, 9.5, 19.04], [4.1, 8.0, 20.01], [1.09, 2.57, 31.05], [1.09, 10.04, 31.13], [3.29, 0.07, 29.14], [3.29, 3.07, 29.11], [1.09, 2.5, 27.14], [1.09, 10.29, 27.13], [3.33, 0.04, 25.17], [3.21, 3.03, 25.16], [0.9, 2.38, 23.25], [1.3, 10.13, 23.14], [3.74, 10.73, 20.92], [2.65, 2.86, 21.19], [3.29, 7.96, 31.05], [3.28, 4.65, 31.13], [1.09, 5.46, 29.14], [1.09, 8.46, 29.11], [3.29, 7.89, 27.14], [3.29, 4.9, 27.13], [1.05, 5.43, 25.17], [1.17, 8.41, 25.16], [3.48, 7.77, 23.25], [3.08, 4.74, 23.14], [0.64, 5.34, 20.91], [1.74, 8.24, 21.18]], "largest_force_eV_per_A": 0.014}, "run_times": ["structure search with the learned potential PET-MAD and D3 (60 atoms): 104 s on 16 vCPUs (Intel Xeon).", "r²SCAN+rVV10 relaxation of a slab in our DFT code, 3 runs (24 to 60 atoms): 46 to 130 s each on 16 vCPUs (AMD EPYC, Intel Xeon).", "r²SCAN+rVV10 single point of a slab in our DFT code, 3 runs (24 to 60 atoms): 37 to 152 s each on 16 vCPUs (Intel Xeon)."]}